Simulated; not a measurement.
{"formula": "V2O5", "space_group": "Pmmn", "property": "an insulator's optical gap, which is its quasiparticle gap less the exciton's binding", "method": {"name": "G₀W₀ with the Bethe–Salpeter equation, starting from the crystal as relaxed in r²SCAN+rVV10", "program": "dft", "as_run": ["Optical gap by G₀W₀ and the Bethe–Salpeter equation, in the DFT code, from r²SCAN's states on its structure from r²SCAN+rVV10. Spin–orbit coupling, phonons and the ions' screening are left out."], "by_quantity": ["optical gap: G₀W₀ and the Bethe–Salpeter equation, for the lowest exciton, which may be dark or indirect; estimated for the indirect exciton, with the direct one at 2.32 eV"], "in_general": "The lowest singlet exciton's binding energy is taken off G₀W₀'s gap from r²SCAN. Spin–orbit coupling, phonons and the ions' screening are left out. The result missed 45 measured optical gaps above 3 eV by 0.4 eV on average, against HSE06's 0.8. It averaged 0.3 eV too low above 5 eV. Those tests extrapolated the basis, where this calculation takes the DFT code's correction for it, and their errors needn't hold where compact d or f levels form a band edge. The DFT code calculates the quasiparticle levels and solves the equation. Our own scripts extrapolate both in k-points, apply the DFT code's correction for the incomplete basis, subtract the binding from the gap, and use the Wannier–Mott formula for an exciton that is too wide.", "caveats": ["No parameter was fitted to measurement, but r²SCAN is G₀W₀'s usual start here because it came nearest to measured gaps in tests, which may have included this crystal."]}, "notes": ["Optical gap by G₀W₀ and the Bethe–Salpeter equation, in the DFT code, from r²SCAN's states on its structure from r²SCAN+rVV10. Spin–orbit coupling, phonons and the ions' screening are left out."], "caution": "Some of these results are doubtful; see the notes after them.", "values": {"optical_gap_by_G₀W₀_and_the_Bethe–Salpeter_equation_in_eV": "1.97 (estimated for the indirect exciton, with the direct one at 2.32 eV)", "energy_of_the_lowest_direct_exciton_by_G₀W₀_and_the_Bethe–Salpeter_equation_in_eV": 2.32, "excess_of_the_least_direct_gap_over_the_band_gap_by_G₀W₀_before_the_exciton_in_eV": 0.35, "binding_energy_of_the_exciton_that_the_optical_gap_counts_in_eV": 1.13, "band_gap_by_G₀W₀_before_the_exciton_in_eV": 3.1, "is_found_to_have_a_dark_or_weak_lowest_exciton_with_no_bright_line_within_0.4_eV_(counted_as_no_if_its_brightness_isn't_calculated)": true}, "structure": {"origin_choice": 2, "cell": {"a": 3.535, "b": 11.564, "c": 4.222}, "sites": [["V", "4e", 0.25, 0.1018, 0.1118], ["O", "2a", 0.25, 0.25, 1.0064], ["O", "4e", 0.25, 0.1032, 0.4852], ["O", "4e", 0.25, 0.5687, 0.9962]], "relaxed_in": "r²SCAN+rVV10", "starting_structure": "a measured one from the Crystallography Open Database"}, "notes_on_the_results": {"notes": ["Band gap by G₀W₀: 3.10 eV, indirect, from the zone-boundary point k = (0.5, 0, 0.5) to Γ. The least direct gap is 3.45 eV, at the zone-boundary point k = (0, 0, 0.5). Here k is in the reciprocal axes of the conventional cell.", "On r²SCAN's bands, all moved by one shift, the equation binds the lowest singlet exciton by 1.12 eV below the least direct gap, with an electronic permittivity of 4.94 in the random-phase approximation, after numerical corrections to the 1.09 and 1.09 eV that meshes of 64 and 128 k-points give. On G₀W₀'s own levels, by a run on a coarse mesh, that becomes 1.13 eV.", "The lowest singlet is dark, with an oscillator strength under 0.0001 per nm³. It sets the optical gap all the same, since it can still absorb a little, by itself or with a phonon. The first bright line lies about 465 meV above it.", "Optical gap: 1.97 eV, with a numerical error of about 0.25 eV. That error's share from the basis isn't measured for this crystal, but is taken as 40% of G₀W₀'s correction for it, and at least 0.25 eV. The optical gap is an estimate of the indirect exciton's energy. Only the direct exciton is calculated, which lies at 2.32 eV, and the indirect one is taken to be bound as strongly. A compact exciton gains less from an indirect gap, so the real edge may lie somewhat higher. Light makes an indirect exciton only with a phonon, so absorption begins weakly.", "The compact d levels of V converge very slowly with the basis in GW, so where they form a band edge, the gap rests on the DFT code's correction for that basis, and may be off by a few tenths of an eV. But its accuracy isn't established for V, where the error may be larger."], "on_the_method": {"caveats": ["The optical gap is an estimate of the indirect exciton's energy.", "The compact d levels of V converge very slowly with the basis in GW, so where they form a band edge, the gap rests on the DFT code's correction for that basis, and may be off by a few tenths of an eV. But its accuracy isn't established for V, where the error may be larger."], "uncertainty_of_the_calculation": {"optical gap": "0.25 eV"}}}, "run_times": {"this_calculation": ["G₀W₀@r²SCAN quasiparticle energies with their ground state, 2 runs (14 atoms, 448 bands, 100 eV screening cutoff): 29 s (16 k-points) and 72 s (36 k-points) on 4 vCPUs (AMD EPYC).", "G₀W₀@r²SCAN quasiparticle energies without the basis correction, with their ground state (14 atoms, 36 k-points, 448 bands, 100 eV screening cutoff): 3.1 min on 4 vCPUs (Intel Xeon).", "G₀W₀@r²SCAN quasiparticle energies with the basis correction, with their ground state (14 atoms, 36 k-points, 327 bands, 101 eV screening cutoff): 3.3 min on 4 vCPUs (Intel Xeon).", "r²SCAN+rVV10 single point with band energies (14 atoms, 48 k-points, bands at 16 k-points): 8 s on 4 vCPUs (AMD EPYC).", "r²SCAN single point, 2 runs (14 atoms): 7 s (48 k-points) and 10 s (224 k-points) on 4 vCPUs.", "r²SCAN single point with band energies, 2 runs (14 atoms): 6 s (48 k-points, bands at 97 k-points) and 6 s (224 k-points, bands at 53 k-points) on 16 vCPUs.", "r²SCAN single point with band energies, 4 runs (14 atoms): from 6 s (48 k-points, bands at 8 k-points) to 26 s (224 k-points, bands at 1 k-point) on 4 vCPUs, summing to 53 s.", "r²SCAN DFPT permittivity and Born charges with their ground state (14 atoms, 140 k-points, 560-point k-mesh for the field's response in a reduced basis, 1,344-point k-mesh for the sum of the electric susceptibility): 3.5 min on 16 vCPUs (Intel Xeon).", "BSE@r²SCAN singlet and triplet excitons with their ground state and RPA screening, 3 runs (14 atoms, 17 valence and 10 conduction bands, 139 empty bands in the screening, 50 eV screening cutoff): from 86 s (64 k-points) to 4.2 min (128 k-points) on 16 vCPUs (Intel Xeon), summing to 8.2 min.", "BSE@r²SCAN singlet and triplet excitons with their ground state and RPA screening (14 atoms, 64 k-points, 29 valence and 24 conduction bands, 452 empty bands in the screening, 110 eV screening cutoff): 3.4 min on 32 vCPUs (Intel Xeon).", "BSE@G₀W₀@r²SCAN singlet exciton with its quasiparticle energies and ground state (14 atoms, 64 k-points, 17 valence and 10 conduction bands, 392 empty bands in the screening, 100 eV screening cutoff): 15 min on 16 vCPUs (Intel Xeon).", "Together these used 9.5 vCPU-hours."]}}